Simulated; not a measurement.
{"formula": "Ba2NiRuO6", "space_group": "Fm-3m", "property": "magnetic moments under pressure", "method": {"name": "r²SCAN+U (U = 2.4 eV on Ni), from cells of slightly less and more volume with the shape and atoms relaxed, at 0 K", "program": "dft", "known_error": "In our tests of r²SCAN on three strongly magnetic metals, the net moment's fall with pressure was within 12% of the measured one in two of them, but three times too small in YFe₂, and in 29 crystals whose d ln m/d ln V was 1 or more, another meta-GGA found no magnetic order in half, and typically differed by a factor of two in the rest."}, "notes": ["The remaining notes are on the crystal's structure and ground state.", "r²SCAN+U can choose the wrong magnetic order, or give one to a crystal that really has none."], "caution": "The crystal's structure or ground state is in some doubt; see the notes after the results.", "structure": {"cell": {"a": 8.025}, "sites": [["Ba", "8c", 0.25, 0.25, 0.25], ["Ni", "4a", 0, 0, 0], ["Ru", "4b", 0.5, 0.5, 0.5], ["O", "24e", 0.2597, 0, 0]], "relaxed_in": "r²SCAN+U (U = 2.4 eV on Ni)", "starting_structure": "a calculated one from the Alexandria database"}, "values": {"log_moment_slope_with_log_volume": 0.01, "hydrostatic_bulk_modulus_GPa": 142}, "ground_state": {"method": "r²SCAN+U", "program": "dft", "energy_above_hull_meV_per_atom": 21, "magnetic_order": "ferromagnetic"}, "notes_on_the_results": {"notes": ["With 2% less and more volume (steps of 0.02 in ln V), and the shape and atoms relaxed, in the same magnetic order, the pressure changes by +2.98 and −2.71 GPa, which is a bulk modulus of 142 GPa.", "The integral of the spin density's size, which is 0.41 μB per atom, changes by −0.02% when squeezed and by +0.02% when stretched, so d ln m/d ln V is 0.01. The net moment doesn't change.", "The remaining notes are on the crystal's structure and ground state.", "Learned potentials relaxed some other structures of this formula and put them higher, and DFT didn't calculate them, so one may still be lower.", "The Ru ions lie on a symmetry axis and, by a rough count from the net moment, may have their d level partly filled. Uniform strains that split it led to no clearly lower state, but no run started from a Jahn–Teller distortion that alternates from ion to ion. So r²SCAN+U could have missed a gap that needs such a distortion, or an order of the orbitals or charges.", "The crystal comes out as a metal with its U, which suits insulators: a U favours moments, and an order of charges or orbitals that would open a gap can be missed.", "The ground state leaves out spin–orbit coupling, which is strong on Ru, and can change or remove the moments, and with them the order and any gap."]}, "run_times": {"this_property": ["r²SCAN+U relaxation in a fixed cell, 3 runs (10 atoms, 9×9×9 k-mesh, spin-polarised): from 6 s (1 step) to 11 s (3 steps) on 16 vCPUs, summing to 28 s."]}}